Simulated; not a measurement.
{"formula": "Nb3TeI7", "space_group": "P3m1", "property": "electric field gradients and quadrupole couplings", "method": {"name": "r²SCAN+rVV10", "program": "dft", "known_error": "In our tests on 74 crystals, 83 quadrupole couplings of various elements lay typically 10% from the measured ones, and within 25% four times in five, though small ones can be far off."}, "notes": ["The gradients are for atoms at rest. Vzz is the tensor's principal value of largest size. A coupling is the size of eQVzz/h, for the isotope's tabulated quadrupole moment Q (Stone, IAEA, INDC(NDS)-0833, 2021). A site's number counts its element's sites in the structure's order.", "Spin–orbit coupling is left out, which can move the gradients at and beside Te and I. In our tests it moved some heavy elements' by next to nothing, and Bi's in Bi₂Se₃ by over half."], "caution": "Some of these results are doubtful; see the notes after them.", "structure": {"cell": {"a": 7.67, "c": 6.949}, "sites": [["Nb", "3d", 0.132, 0.868, 0], ["Te", "1a", 0, 0, 0.2971], ["I", "1b", "1/3", "2/3", 0.7865], ["I", "3d", 0.5012, 0.4988, 0.2229], ["I", "3d", 0.8309, 0.1691, 0.7363]], "relaxed_in": "r²SCAN+rVV10", "starting_structure": "a calculated one from the Materials Project"}, "values": {"sites": {"Nb": {"Vzz_1e21_V_per_m2": -8.84, "asymmetry": 0.0, "isotope": "93Nb", "quadrupole_coupling_size_MHz": 68.4, "highest_NQR_line_MHz": 11.4}, "Te": {"Vzz_1e21_V_per_m2": -4.72, "asymmetry": 0.0}, "I1": {"Vzz_1e21_V_per_m2": -16.5, "asymmetry": 0.0, "Vzz_axis": "along c", "isotope": "127I", "quadrupole_coupling_size_MHz": 274, "highest_NQR_line_MHz": 82.1}, "I2": {"Vzz_1e21_V_per_m2": -28.2, "asymmetry": 0.97, "isotope": "127I", "quadrupole_coupling_size_MHz": 468, "highest_NQR_line_MHz": 125}, "I3": {"Vzz_1e21_V_per_m2": -16.1, "asymmetry": 0.58, "Vzz_axis": "at 89° to its shortest bond (to Nb)", "isotope": "127I", "quadrupole_coupling_size_MHz": 267, "highest_NQR_line_MHz": 75.7}}}, "ground_state": {"method": "r²SCAN+rVV10", "program": "dft", "energy_above_hull_meV_per_atom": 0, "magnetic_order": "none"}, "notes_on_the_results": {"notes": ["By Löwdin's projections, I1's p orbital along the axis of Vzz holds 1.82 electrons, and the two across it 1.71 each on average; I2's p orbital along the axis of Vzz holds 1.86 electrons, and the two across it 1.69 each on average; I3's p orbital along the axis of Vzz holds 1.76 electrons, and the two across it 1.65 each on average. These counts move charge from anions to cations, so they compare only between sites with like neighbours, and to about 0.03 electron. In our tests an imbalance of under 0.2 electron followed the gradient poorly.", "Where the asymmetry is near 1, Vzz's sign and axis say little.", "The remaining notes are on the crystal's structure and ground state.", "At its size, the gap in r²SCAN+rVV10 is typically 20 to 40% too narrow, by our tests, and can be under half the real one."]}, "run_times": {"this_property": ["r²SCAN+rVV10 single point with electric field gradients (11 atoms, 150 k-points): 31 s on 4 vCPUs (AMD EPYC).", "r²SCAN+rVV10 single point (11 atoms, 150 k-points): 40 s on 4 vCPUs (AMD EPYC).", "Together these used 4.7 vCPU-minutes."]}}